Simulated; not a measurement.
{"formula": "SrMgPt2Ga4", "space_group": "Amm2", "property": "relaxed structure and formation energy", "method": {"name": "r²SCAN", "program": "our DFT code", "known_error": "On alloys and other crystals with few anions or none in our tests, it missed measured formation enthalpies by 0.05 eV per atom and volumes by 1.5% on average. Its competing phases and elements may have used any of our builds. Put on one zero, their energies agreed within 0.13 meV per atom in nine of ten, but about one magnetic run in fifty ended in another state."}, "notes": ["A learned potential took the relaxation's first steps, and DFT finished it. No distortion of lower symmetry was looked for, except any that an order of spins or orbitals brings, so the crystal may be unstable against one.", "The values with spin–orbit coupling rest on a further run, with no atom moved. All the others leave it out. In our tests on six compounds, our DFT code and VASP differed by 0.01 eV per atom on average in the coupling's effect on the formation energy.", "The hull is built from a list of measured and predicted phases of these elements, in the same method. Most of those were relaxed by a learned potential and then loosely by DFT, which in a few left the potential's cell as it was.", "In our tests the cohesive energies of 22 transition metals missed by 0.4 eV per atom on average, and a compound carries its elements' errors in proportion.", "The states at the Fermi level are averaged over about 0.1 eV.", "A label such as Pt1 counts that element's sites, in the structure's order.", "The formation energy is relative to fcc Sr (ferromagnetic in r²SCAN, unlike the real metal; the moments lower that metal by about 8 meV per Sr atom), hcp Mg, fcc Pt and α-Ga.", "Our list of phases has no other structure of this formula, so none was compared."], "values": {"formation_energy_eV_per_atom": -0.666, "energy_above_hull_meV_per_atom": 104, "cohesive_energy_eV_per_atom": 3.94, "band_gap_eV": 0.0, "states_at_fermi_level_per_eV_per_atom": 0.31, "unenhanced_sommerfeld_coefficient_mJ_per_K2_per_mol_of_atoms": 0.72, "density_g_per_cm3": 8.59, "volume_Å3_per_atom": 18.87, "magnetic_order": "none", "formation_energy_with_spin_orbit_eV_per_atom": -0.652, "band_gap_with_spin_orbit_eV": 0.0, "states_at_fermi_level_with_spin_orbit_per_eV_per_atom": 0.3, "dimensions_of_bonding": 3, "is_polar": true, "nearest_neighbours_Å": {"Pt–Ga": 2.57, "Mg–Pt": 2.79, "Sr–Pt": 2.82}, "neighbours": {"Sr": "3 Pt (1 at 2.82 and 2 at 3.01 Å) and 10 Ga (4 at 3.17, 2 at 3.24 and 4 at 3.34 Å)", "Mg": "3 Pt (1 at 2.79 and 2 at 3.04 Å) and 10 Ga (4 at 3.05, 2 at 3.10 and 4 at 3.32 Å)", "Pt1": "6 Ga (2 at 2.63 and 4 at 2.70 Å) and 3 Sr (1 at 2.82 and 2 at 3.01 Å)", "Pt2": "6 Ga (2 at 2.57 and 4 at 2.59 Å) and 3 Mg (1 at 2.79 and 2 at 3.04 Å)", "Ga1": "3 Pt (1 at 2.57 and 2 at 2.70 Å), 4 Ga (1 at 2.94, 1 at 3.01 and 2 at 3.08 Å), 2 Mg at 3.05 Å and 3 Sr (1 at 3.24 and 2 at 3.34 Å)", "Ga2": "3 Pt (2 at 2.59 and 1 at 2.63 Å), 4 Ga (1 at 2.70, 1 at 2.94 and 2 at 3.08 Å), 3 Mg (1 at 3.10 and 2 at 3.32 Å) and 2 Sr at 3.17 Å"}, "shortest_distances_of_other_pairs_Å": {"Sr–Mg": 3.86}, "lowest_mixture_of_other_formulas": [{"formula": "SrPtGa3", "space_group": "Cmcm", "share_of_atoms": 0.625, "formation_energy_eV_per_atom": -0.761, "structure_is_by_analogy": true}, {"formula": "MgPtGa", "space_group": "Pnma", "share_of_atoms": 0.375, "formation_energy_eV_per_atom": -0.782, "structure_is_by_analogy": true}], "energy_above_that_mixture_meV_per_atom": 104}, "structure": {"cell": {"a": 7.181, "b": 4.238, "c": 9.92}, "sites": [["Sr", "2a", 0, 0, 0], ["Mg", "2b", 0.5, 0, 0.1425], ["Pt", "2a", 0, 0, 0.2842], ["Pt", "2b", 0.5, 0, 0.8618], ["Ga", "4c", 0.2098, 0, 0.7109], ["Ga", "4c", 0.3118, 0, 0.4237]], "relaxed_in": "r²SCAN", "before_relaxation": {"source": "a calculated one from the Open Quantum Materials Database", "space_group": "Amm2", "cell": {"a": 7.083, "b": 4.339, "c": 9.997}, "sites": [["Sr", "2a", 0, 0, 0], ["Mg", "2b", 0.5, 0, 0.1538], ["Pt", "2a", 0, 0, 0.286], ["Pt", "2b", 0.5, 0, 0.8706], ["Ga", "4c", 0.209, 0, 0.7097], ["Ga", "4c", 0.3109, 0, 0.4354]]}}, "notes_on_the_results": {"notes": ["No lower state came from starting with parallel or opposed spins."]}, "run_times": {"relaxation_and_ground_state": ["The learned potential PET-MAD, first guess at the structure, which DFT may not use (8 atoms): 19 s on 4 vCPUs (AMD EPYC).", "Our DFT code, r²SCAN single point, 7 runs (8 atoms): from 13 s (240 k-points, light settings) to 27 s (240 k-points, spin-polarised, light settings) on 4 vCPUs, summing to 2.5 min.", "Our DFT code, r²SCAN single point, 4 runs (16 atoms, spin-polarised, light settings): from 8 s (120 k-points) to 17 s (150 k-points) on 16 vCPUs (AMD EPYC), summing to 50 s.", "Our DFT code, r²SCAN relaxation, 2 runs (8 atoms): 11 s (240 k-points, 6 steps) and 21 s (600 k-points, 5 steps) on 16 vCPUs (AMD EPYC).", "Our DFT code, r²SCAN single point with band energies (8 atoms, 288 k-points, bands at 244 k-points): 14 s on 16 vCPUs (AMD EPYC).", "Our DFT code, r²SCAN single point with density of states (8 atoms, 108 k-points, 864-point k-mesh for the density of states): 24 s on 4 vCPUs (AMD EPYC).", "Our DFT code, r²SCAN+SOC single point with density of states (8 atoms, 108 k-points, 864-point k-mesh for the density of states): 22 s on 16 vCPUs (AMD EPYC).", "Together these used 44 vCPU-minutes."]}}